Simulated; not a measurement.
{"formula": "Na2Mg(CO3)2", "space_group": "R-3", "property": "lattice thermal conductivity", "of": {"temperature_K": 600}, "method": {"name": "the phonons' Boltzmann equation with three-phonon, four-phonon and isotope scattering, and wave-like tunnelling between branches, on forces from r²SCAN", "program": "The DFT code, phono3py 4.13 and FourPhonon 1.3, with our own scripts for the force constants", "known_error": "In our tests near 300 K, some in PBEsol, crystals that were too anharmonic for this method or had imaginary modes came out at 0.3 to 4 times the measured value."}, "notes": ["Wavevectors q are in the reciprocal axes of the conventional cell.", "The remaining notes are on the crystal's structure and ground state.", "The gap in r²SCAN is typically 20 to 30% too narrow, by our tests."], "caution": "Some of these results are doubtful; see the notes after them.", "structure": {"cell": {"a": 4.929, "c": 16.25}, "sites": [["Na", "6c", 0, 0, 0.1979], ["Mg", "3a", 0, 0, 0], ["C", "6c", 0, 0, 0.4097], ["O", "18f", 0.0432, 0.451, 0.2556]], "relaxed_in": "r²SCAN", "starting_structure": "a measured one from the Crystallography Open Database"}, "values": {"conductivity_W_per_m_K": null}, "ground_state": {"method": "r²SCAN", "program": "dft", "energy_above_hull_meV_per_atom": 0, "magnetic_order": "none"}, "notes_on_the_results": {"notes": ["The conductivity isn't settled, since the calculation gives its phonons a mean width of 8.8% of their frequencies, which is too wide for the method, whose limit is 8%. That width may be the method's error, since the crystal has stiff bonds, with phonons up to 1588 cm⁻¹, and where such bonds swing, as in a molecular ion, this method can overstate four-phonon scattering. Without four-phonon scattering, whose calculated rates are unsure once they are so high, the mean width would be 4.3%. The fitted force constants give no imaginary phonon.", "The solution itself came to 1.82 W/(m K), as a mean over directions. That and the figures below may be far off, and count as no values. In our tests, crystals that were too anharmonic mostly came out at 0.4 to 0.9 times their measured conductivities, but CuI at 4 times. The force constants were fitted to the forces in 128 randomly displaced supercells, with Born charges found by perturbation theory with r²SCAN.", "By direction, the solution came to 2.03 W/(m K) in the plane of a and b, and 1.41 along c.", "The heat capacity is 3.35 MJ/(m³ K). In displacements as large as classical thermal motion's, the cubic forces are 19% of the harmonic ones. The strongest bonds set that figure, which says little of a loosely held atom. Over all the modes, most of which carry little heat, the phonons' widths are on average 8.8% of their frequencies, and would be 4.3% without four-phonon scattering. Four-phonon collisions make 42% of the scattering of those that carry the heat.", "Half of the heat is carried by phonons below 84 cm⁻¹, and nine tenths below 289, in a spectrum that reaches 1588 and whose widest gap runs from 1113 to 1411. Half is carried by free paths of over 2.7 nm, in modes that hold 1.1% of the heat capacity. Half is carried by phonons that are faster than 3.4 km/s, and half by those that live longer than 0.77 ps. These medians follow whichever modes still carry the heat, so more scattering can raise them.", "By frequency, in steps of 50 cm⁻¹ from zero, the shares of the heat are 24, 35, 14, 9, 6, 4, 1, 2 and 1%, with 5% above 450. By branch, counted from the lowest at each wavevector, the first 6 carry 24, 23, 18, 2, 3 and 4%, and the other 27 together 25%.", "These are the 8 modes with the largest shares of the heat on this mesh of 729 wavevectors, each with its number of equivalent wavevectors, its frequency, speed and lifetime, and their joint share: branch 2 at q = (1/9, 0, 0), ×6, 42 cm⁻¹, 4.7 km/s, 3.9 ps, 4.6%; branch 3 at q = (0, 0, 1/3), ×2, 42 cm⁻¹, 6.1 km/s, 7.6 ps, 4.1%; branch 3 at q = (1/9, 0, 0), ×6, 70 cm⁻¹, 7.5 km/s, 1.2 ps, 3.5%; branch 1 at q = (1/9, 0, 1/3), ×6, 47 cm⁻¹, 4.6 km/s, 3.7 ps, 3.3%; branch 2 at q = (0, 1/9, 1/3), ×6, 44 cm⁻¹, 4.1 km/s, 4.3 ps, 3.1%; branch 1 at q = (1/9, 0, 0), ×6, 26 cm⁻¹, 3.0 km/s, 5.0 ps, 2.4%; branch 3 at q = (1/9, 0, 1/3), ×6, 72 cm⁻¹, 6.9 km/s, 1.1 ps, 2.3%; branch 1 at q = (0, 1/9, 1/3), ×6, 41 cm⁻¹, 3.6 km/s, 4.1 ps, 2.3%. The modes nearest Γ also stand for the longer waves that the mesh misses, so their shares, and those of the lowest frequencies, depend on the mesh. The four-phonon rates are sampled at random, so the lifetime and share of a mode that is scattered mostly that way can be far off.", "It would be 66% higher without four-phonon scattering, the same with one isotope of each element, and the same by relaxation times, which treat every collision as resisting the flow. Tunnelling between modes gives 41% of it, or 0.74 W/(m K), which is left out of the shares of the heat above. Our own correction for the longest sound waves, which phono3py's mesh samples poorly, gives 8% of the conductivity. In grains of 100 nm, whose walls scatter every phonon, it is 1.74 W/(m K), or 96% as much. Of the heat in those grains, tunnelling aside, half is carried below 90 cm⁻¹ and nine tenths below 302, and the lowest three branches carry 63%. With the bulk crystal's tunnelling, the conductivity within such a grain is 1.96 W/(m K) along a, 1.96 along b and 1.29 along c. Tunnelling isn't calculated again for the mean values without four-phonon scattering, with one isotope of each element and in grains, but is held at 0.74 W/(m K).", "By the fitted force constants, the lowest optical mode at Γ is 108 cm⁻¹, with 81% of its kinetic energy on O and 10% on C; and the lowest mode of the waves that double the cell, at q = (0, 1/2, 1), is 74 cm⁻¹, moving the atoms mostly perpendicular to c, with 57% of its kinetic energy on O and 31% on Na.", "At 600 K its phonons are strongly damped. Heat then also shifts their frequencies, which is left out, and can change the value by a third or more. The widths and the four-phonon share may be too high, and the conductivity too low, since the crystal has stiff bonds, with phonons up to 1588 cm⁻¹, and where such bonds swing, as in a molecular ion, this method can overstate four-phonon scattering.", "A separate calculation of its harmonic spectrum, by frozen waves, found no imaginary mode at its own wavevectors."]}, "run_times": {"this_property": ["Drawing of randomly displaced supercells: 2 s on 4 vCPUs (Intel Xeon).", "r²SCAN single point, 128 runs: from 6 s (33 atoms, 2×2×2 k-mesh) to 23 s (55 atoms, 2×2×2 k-mesh) on 4 vCPUs (AMD EPYC), summing to 28 min.", "r²SCAN single point, 4 runs (55 atoms, 12 k-points): 9 to 12 s each on 16 vCPUs (AMD EPYC), summing to 41 s.", "r²SCAN DFPT permittivity and Born charges with their ground state (11 atoms, 98 k-points, further k-points of its own for the field's response): 7 s on 16 vCPUs (AMD EPYC).", "phono3py and FourPhonon, phonon Boltzmann transport with three-phonon scattering and randomly sampled four-phonon processes, after a fit of force constants to given forces (11 atoms, 729 three-phonon q-points): 3.6 min on 16 vCPUs (AMD EPYC).", "Together these used 3.1 vCPU-hours."]}}